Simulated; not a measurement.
{"material": "amorphous Si₉₄La₆ oxide", "family": "silicate glasses and oxynitrides", "design": {"base": "Si", "second": "La", "second_percent": 6, "third": null, "third_percent": 0, "fourth": null, "fourth_percent": 0, "nitrogen": 0}, "nominal_atomic_percent": {"La": 2.02, "O": 66.33, "Si": 31.65}, "method": "The learned potential PET-MAD-S 1.6 cooled 6 melts of about 101 atoms (starting temperature 4400 to 4500 K) at 96 to 99 K/ps, with its pressure corrected to DFT's, to 45% of their starting temperature, and then to 300 K in a few ps. r²SCAN+rVV10 then relaxed each glass's atoms and volume at 0 K. Springs kept the hot anions from pairing. So fast a quench leaves more disorder than a real glass has, and the composition may really crystallise or unmix. VASP then calculated the cells in r²SCAN+rVV10 at one k-point, without spin. A cell counts as relaxed if no force is over 0.15 eV/Å. A learned potential proposes how the ions follow a strain or a field, and directions in which it slides are pinned. That can leave one cell's modulus a fifth too high. The moduli are Voigt's averages, an upper bound. Neighbours are counted within 1.32 times the cation's usual distance to its three nearest anions, and their means are over the cations. The mean bond length averages each kind of bond's median. The formation energy is from the elements' crystals and molecules, whose runs had their own cutoff and k-meshes, with no correction. ε∞ and the Born charges are plain r²SCAN's. The spectrum is VASP's r²SCAN+U, with a U of 3 eV on La's 4f shell, in Dudarev's form. It is of independent electrons on a 2×2×2 mesh, with the empty bands raised by HSE06's shift from r²SCAN+U's levels. Tauc's line is fitted where α is 30,000 to 200,000 per cm, and no gap is given where it ends well below the cells' lowest transitions. The index is at 633 nm, from ε∞ in a finite field, with that spectrum's dispersion.", "check_against_measurements": {"summary": "Against measurements on dense films and bulk glasses of oxides and oxynitrides, this method's mean error, and its root-mean-square error in a change, were: density 1% low and 5% (45 cases); Young's modulus 18% low and 21% (29 cases); index 1% high and 3% (34 cases); dielectric constant κ 3% low and 37% (76 cases); Tauc gap 13% low and 23% (31 cases, and 1 with no value). Over amorphous materials of all sorts, they were 1% high and 2% for 50 bond lengths, and 1% high and 13% for 53 coordination numbers. No formation energy or thermal conductivity was compared. Those cases had no U on La, so the Tauc gap and the index with it haven't been compared with measurements.", "properties": {"density": {"bar": "met", "least_change_taken_as_resolved": "12%"}, "Young's modulus": {"bar": "missed, with an error in a change of 21% (23% among films), against a bar of 11% and 64% for predicting no change", "least_change_taken_as_resolved": "26%"}, "refractive index": {"bar": "missed, with an error in a change of 4.1% among films, against a bar of 3.5% and 19% for predicting no change", "least_change_taken_as_resolved": "7%"}, "dielectric constant κ": {"bar": "missed, with an error in a change of 37% (45% among films), against a bar of 15% and 90% for predicting no change", "least_change_taken_as_resolved": "57%"}, "Tauc gap": {"bar": "missed, with an error in a change of 23%, against a bar of 9% and 39% for predicting no change", "least_change_taken_as_resolved": "26%"}, "mean bond length": {"bar": "missed, with an error in a change of 2.7% among films, against a bar of 2% and 22% for predicting no change", "least_change_taken_as_resolved": "4%"}, "mean coordination number": {"bar": "missed, with an error in a change of 13% (15% among films), against a bar of 10% and 69% for predicting no change", "least_change_taken_as_resolved": "17%"}}}, "density_g_per_cm3": {"mean": 2.41, "standard_error": 0.033, "cells": 6}, "youngs_modulus_gpa": {"mean": 63.774, "standard_error": 2.839, "cells": 6}, "refractive_index": {"mean": 1.476, "standard_error": 0.007, "cells": 4}, "static_dielectric_constant": {"mean": 4.27, "standard_error": 0.069, "cells": 4}, "tauc_gap_ev": {"mean": 6.949, "standard_error": 0.208, "cells": 4}, "mean_coordination": {"mean": 4.064, "standard_error": 0.022, "cells": 6}, "mean_bond_length_angstrom": {"mean": 1.672, "standard_error": 0.006, "cells": 6}, "formation_energy_ev_per_atom": {"mean": -3.007, "standard_error": 0.005, "cells": 6}, "reuss_lower_bound_on_youngs_modulus_gpa": 57.982, "neighbours": {"La": {"O": {"number": 5.0, "median_distance_angstrom": 2.332}}, "O": {"La": {"number": 0.149, "median_distance_angstrom": 2.332}, "Si": {"number": 1.913, "median_distance_angstrom": 1.621}}, "Si": {"O": {"number": 4.005, "median_distance_angstrom": 1.621}}}, "spectrum": {"note": "Near and below the gap it includes the defect states that so fast a quench leaves.", "photon_energy_ev": [5.9, 6.4, 6.9, 7.4, 7.9, 8.4, 8.9, 9.4, 9.9], "epsilon_2": [0.0, 0.002, 0.015, 0.06, 0.157, 0.326, 0.566, 0.736, 0.935]}, "notes_on_the_results": {"remarks": ["HSE06's highest filled and lowest empty levels at Γ, which may be a defect's, lie 6.57, 6.38, 6.37, 6.03 eV apart in the cells. It puts the six levels on each side of the gap 1.17 eV further apart, on average, than r²SCAN+U does.", "Tauc's line is fitted to the cells' mean r²SCAN+U spectrum of independent electrons, raised by that much, where α is 30,000 to 200,000 cm⁻¹. α first reaches 10,000 cm⁻¹ at 7.30 eV and 100,000 cm⁻¹ at 8.60 eV.", "The cells' own indices are 1.454, 1.479, 1.484, 1.487, and those cells' mean density is 2.370 g/cm³."]}, "run_times": ["melt and quench on the learned potential PET-MAD-S 1.6, 6 runs (101 atoms): 3,214 to 5,083 s each on 4 vCPUs (AMD EPYC, Intel Xeon).", "r²SCAN+rVV10 relaxation in VASP, 6 runs (101 atoms): 247 to 769 s each on 16 vCPUs (AMD EPYC, Intel Xeon).", "r²SCAN response to a field in VASP, 4 runs (101 atoms): 1,118 to 2,507 s each on 16 vCPUs (AMD EPYC, Intel Xeon).", "r²SCAN+rVV10 force constants in VASP, 4 runs (101 atoms): 658 to 1,329 s each on 16 vCPUs (AMD EPYC, Intel Xeon).", "r²SCAN+rVV10 elastic constants in VASP, 6 runs (101 atoms): 720 to 1,443 s each on 16 vCPUs (AMD EPYC, Intel Xeon).", "HSE06 levels in VASP, 4 runs (101 atoms): 160 to 276 s each on 16 vCPUs (AMD EPYC, Intel Xeon).", "r²SCAN response to a field in VASP (again, by damped steps, as the Born charges had missed their sum rule), 2 runs (101 atoms): 1,248 to 1,991 s each on 16 vCPUs (AMD EPYC).", "r²SCAN+U levels in VASP, 4 runs (101 atoms): 160 to 235 s each on 4 vCPUs (AMD EPYC, Intel Xeon).", "r²SCAN+U optical spectrum in VASP, 4 runs (101 atoms): 439 to 1,002 s each on 16 vCPUs (AMD EPYC, Intel Xeon)."]}